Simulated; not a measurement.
{"formula": "Sr3WN4", "space_group": "Pmn2_1", "property": "effective masses", "method": {"name": "r²SCAN without spin–orbit coupling or phonons, as the bare bands' conductivity masses, averaged over each edge's carriers at 300 K", "program": "The DFT code and BoltzTraP2 26.3.1", "known_error": "In our tests against HSE06 with spin–orbit coupling, r²SCAN's mean masses were 8% off for the electrons of 12 semiconductors and 13% off for the holes of nine, which were mostly too light."}, "notes": ["A carrier's mass is the harmonic mean over directions.", "The distance to the next band is the least at one k-point, among the states within 0.1 eV of the edge.", "Coordinates of k are in the reciprocal axes of the conventional cell.", "The remaining notes are on the crystal's structure and ground state.", "The gap in r²SCAN is typically 20 to 30% too narrow, by our tests."], "caution": "The crystal's structure or ground state is in some doubt; see the notes after the results.", "values": {"electron_mass_mₑ": 1.1, "electron_masses_by_direction_mₑ": {"along c": 0.73, "along a": 1.1, "along b": 2.2}, "electron_density_of_states_mass_mₑ": 1.4, "effective_density_of_conduction_states_at_300_K_per_cm3": 4e+19, "conduction_bottom_at": "Γ", "distance_to_the_next_conduction_band_eV": 0.32, "hole_mass_mₑ": 2.5, "hole_masses_by_direction_mₑ": {"along b": 1.6, "along a": 3.1, "along c": 4.1}, "hole_density_of_states_mass_mₑ": 2.5, "effective_density_of_valence_states_at_300_K_per_cm3": 9.9e+19, "valence_top_at": "zone-boundary point k = (0, 0.5, 0)", "distance_to_the_next_valence_band_eV": 0.06}, "structure": {"cell": {"a": 7.922, "b": 6.885, "c": 5.69}, "sites": [["Sr", "2a", 0, 0.1437, 0], ["Sr", "4b", 0.2433, 0.3255, 0.4989], ["W", "2a", 0, 0.821, 0.4662], ["N", "2a", 0, 0.0878, 0.5459], ["N", "2a", 0, 0.8161, 0.142], ["N", "4b", 0.2023, 0.692, 0.5525]], "relaxed_in": "r²SCAN", "starting_structure": "a calculated one from the Open Quantum Materials Database"}, "ground_state": {"method": "r²SCAN", "program": "dft", "energy_above_hull_meV_per_atom": 49, "magnetic_order": "none"}, "notes_on_the_results": {"notes": ["The remaining notes are on the crystal's structure and ground state.", "The crystal lies 49 meV per atom above another structure of this formula, one built by analogy with a form of Sr₃MoN₄, in space group C2/c."]}, "run_times": {"this_property": ["r²SCAN single point with band energies, 5 runs (16 atoms, 36 k-points): from 13 s (bands at 42 k-points) to 41 s (bands at 320 k-points) on 16 vCPUs (AMD EPYC), summing to 2.1 min.", "BoltzTraP2, band interpolation and Boltzmann transport (16 atoms, 8 bands, 409 irreducible k-points): 6 s on 4 vCPUs (AMD EPYC).", "Together these used 35 vCPU-minutes."]}}